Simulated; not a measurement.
{"formula": "TiS2", "space_group": "R-3m", "property": "point defect", "of": {"defect": "P on S's site"}, "method": {"name": "DD-RSH-CAM supercell at one k-point, with the atoms held where r²SCAN+rVV10 left them after a search in PBEsol, and corrected for its size", "program": "VASP 6.6.1, with our DFT code for the band gap and the permittivities, and pydefect 0.10.1 for the correction", "known_error": "Four deep acceptors' levels were 0.4 to 1.2 eV deeper than measured."}, "notes": ["Charges from +3 to −1 were calculated, in a supercell of 48 atoms whose images lie 10.1 Å apart. There, at one mean-value k-point, away from Γ, VASP relaxed 16 defect structures with PBEsol, and then, with r²SCAN+rVV10, the best at each charge that the defect held. A relaxation stops, often at its first step in the second functional, once it is predicted to gain under 4 meV more in the first or 8 meV in the second, and that gain is counted. One that runs out of steps may have up to 50 meV left. The size correction (after Kumagai and Oba) uses a static permittivity of 6 to 130 by axis.", "VASP then ran DD-RSH-CAM on four of the defect's structures and on the perfect cell, with the atoms held. Those are the states that were stable in r²SCAN or might become so, and the hybrid hasn't tested any other charge. The valence-band top is the perfect cell's highest level, moved by r²SCAN's step from its k-point to the true top, and the gap of 0.7 eV is DD-RSH-CAM's by our DFT code. DD-RSH-CAM's share of exact exchange falls from 100% at short range to 7% at long range, which is the inverse of the crystal's electronic permittivity, and is half way between at 0.4 Å. Where a band edge is made of d levels whose shell isn't full, DD-RSH-CAM's gap can be far too wide: by 1 to 3 eV in the monoxides from MnO to NiO (Liu et al., 2020, J. Phys.: Condens. Matter 32, 015502). In our tests it is 0.7 eV too wide in TiO₂, whose shell is empty, and in LiCoO₂, whose cobalt has no moment, it is 6.5 eV where HSE06 gives 4.2.", "Only the nearest neighbours are listed, so longer bonds may be left out."], "caution": "Some of these results are doubtful; see the notes after them.", "values": {"host_band_gap_eV": 0.74}, "structure": {"cell": {"a": 3.41, "c": 18.91}, "sites": [["Ti", "3a", 0, 0, 0], ["S", "6c", 0, 0, 0.4076]], "relaxed_in": "r²SCAN+rVV10", "starting_structure": "a calculated one from the Materials Project"}, "ground_state": {"method": "r²SCAN+rVV10", "program": "our DFT code", "energy_above_hull_meV_per_atom": 27, "magnetic_order": "none"}, "notes_on_the_results": {"notes": ["As the Fermi level rises through the gap, the defect's charge seems to go from +3 to −1. (+3/−1) isn't settled: at a charge of +2, its electron might trap itself in so polar a crystal, and no distortion that would trap it was calculated. Whatever that state's energy, the charges +3 and +1 cross 0.28 eV above the valence-band top and 0.45 eV below the conduction-band bottom. The charge of −1 may not be stable at all, since the state at a charge of +2 may lie lower.", "Counting from the valence-band top, the study from r²SCAN+rVV10's energies, in HSE06's gap of 0.7 eV, has (+3/−1) unsettled at 0.12 eV.", "At a charge of −1, it has 3 Ti at 2.41 Å, where S had 3 Ti at 2.42 Å. At a charge of +3, it has 2 S at 2.10 to 2.19 Å and 2 Ti at 2.36 to 2.54 Å, where S had 3 Ti at 2.42 Å (of which 1 Ti is now 3.54 Å away), and lies 1.3 Å off the site, and one Ti atom has moved 0.8 Å away from the defect's site.", "Not every starting structure settled in the search for a distortion that traps a hole at a charge of −1, so a lower state at a charge of 0 may have been missed.", "These further numbers aren't settled. By DD-RSH-CAM's own states, at +3, +1, 0 and −1, (+3/−1) lies 0.27 eV above the valence-band top.", "The remaining notes are on the crystal's structure and ground state.", "The crystal's relaxation moved far from the starting structure.", "The crystal lies 27 meV per atom above another structure of this formula, one from the Materials Project in space group P-3m1.", "In r²SCAN+rVV10, a gap as narrow as this crystal's is often half the real one, or less."]}, "run_times": {"this_property": ["Our DFT code, r²SCAN DFPT permittivity and Born charges with their ground state (3 atoms, 722 k-points, 3,136-point k-mesh for the density and further k-points of its own for the field's response): 64 s on 4 vCPUs (AMD EPYC).", "Our DFT code, RPA@r²SCAN dielectric matrix at one q-point with its ground state (3 atoms, 16 k-points, 570 empty bands, 150 eV screening cutoff): 4 s on 4 vCPUs (AMD EPYC).", "Our DFT code, DD-RSH-CAM single point, 2 runs (3 atoms, 256 k-points): 14 to 18 s each on 16 vCPUs (AMD EPYC).", "Our DFT code, DD-RSH-CAM's screened stand-in single point with band energies (3 atoms, 256 k-points, bands at 1 k-point): 16 s on 16 vCPUs (AMD EPYC).", "Our DFT code, r²SCAN single point, 2 runs (3 atoms): 5 s (196 k-points) and 6 s (722 k-points) on 4 vCPUs (AMD EPYC).", "Our DFT code, r²SCAN single point with band energies, 3 runs (3 atoms, 432 k-points): from 5 s (bands at 8 k-points) to 7 s (bands at 214 k-points) on 4 vCPUs (AMD EPYC), summing to 17 s.", "Our DFT code, HSE06 single point with band energies (3 atoms, 256 k-points, bands at 1 k-point): 15 s on 16 vCPUs (AMD EPYC).", "Our DFT code, HSE06 single point (3 atoms, 256 k-points): 9 s on 16 vCPUs (AMD EPYC).", "Our DFT code, r²SCAN DFPT Γ-point phonons, permittivity and Born charges with their ground state (3 atoms, 722 k-points, 3,136-point k-mesh for the density and further k-points of its own for the field's response): 26 s on 16 vCPUs (AMD EPYC).", "pydefect, finite-size charge corrections, 19 runs: 2 to 4 s each on 4 vCPUs, summing to 58 s.", "Its runs, timed or not, include those on the perfect crystal, and the semilocal search for the defect's structures."]}}